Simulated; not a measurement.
{"formula": "Rb2MnI2Cl4", "space_group": "I4/mmm", "property": "refractive index and optical absorption", "method": {"name": "r²SCAN+U+rVV10 by independent particles, moved to HSE06's gap, without excitons, local fields, phonons or spin–orbit coupling", "program": "dft", "known_error": "In our test on PbTe, whose gap spin–orbit coupling nearly closes, this method falsely made it a solar cell of 28% efficiency."}, "notes": ["In a magnet one shift for all transitions is crude, and those within an ion's own shell, which colour many such crystals, are missing. If p, d or f levels of I form a band edge, spin–orbit coupling mixes them, which can brighten a weak or forbidden transition, though not one that parity forbids, and can shrink the spread between polarisations.", "Spin–orbit coupling, which is left out, may change the gap and this spectrum.", "HSE06 can hold up moments and open a false gap in a compound that is really a metal, as many with one d electron or a mixed valence are.", "The onsets share the error of HSE06's gap. In our tests on 44 magnetic insulators of 3d metals, HSE06 missed the measured gap, mostly an edge of absorption, by 0.7 eV on average, and was usually too wide.", "Coordinates of k are in the reciprocal axes of the conventional cell.", "The remaining notes are on the crystal's structure and ground state.", "In our tests on five chlorides and bromides, the gap in r²SCAN with a U was up to 1.5 eV too narrow.", "With spin–orbit coupling a gap in r²SCAN+U+rVV10 is usually too narrow, so it needn't be nearer the real one than the gap without.", "r²SCAN+U+rVV10 can choose the wrong magnetic order, or give one to a crystal that really has none."], "caution": "Some of these results are doubtful; see the notes after them.", "values": {"refractive_index_at_long_wavelengths": 2.4, "electronic_permittivity": 5.75, "refractive_index_at_589_nm": 2.54, "refractive_index_at_589_nm_by_polarisation": {"across c": 2.16, "along c": 3.18}, "birefringence_at_long_wavelengths": 0.507, "birefringence_at_589_nm": 1.026, "abbe_number": null, "onset_of_direct_absorption_at_1_per_μm_eV": 1.32, "onset_above_band_gap_eV": 0.67, "onset_of_direct_absorption_at_10_per_μm_eV": 1.85, "direct_absorption_at_589_nm_per_μm": 43, "efficiency_of_an_ideal_solar_cell_0.5_μm_thick_by_direct_absorption_percent": 12.3}, "structure": {"cell": {"a": 7.813, "c": 9.06}, "sites": [["Rb", "4d", 0, 0.5, 0.25], ["Mn", "2a", 0, 0, 0], ["I", "4e", 0, 0, 0.3234], ["Cl", "8h", 0.2064, 0.2064, 0]], "relaxed_in": "r²SCAN+U+rVV10 (U = 1.7 eV on Mn)", "starting_structure": "a calculated one from the Alexandria database"}, "ground_state": {"method": "r²SCAN+U+rVV10", "program": "dft", "energy_above_hull_meV_per_atom": 132, "magnetic_order": "ferromagnetic"}, "notes_on_the_results": {"notes": ["Spin–orbit coupling takes much of r²SCAN+U+rVV10's gap, so this spectrum, which lacks it, may be far from the real one.", "Every transition is moved up by 0.54 eV, which makes the least direct gap 1.17 eV, as in HSE06. The band gap in HSE06 is 0.66 eV, and without a phonon or the flip of a spin nothing is absorbed between the two.", "The transition across r²SCAN+U+rVV10's least direct gap, at the zone-boundary point k = (0.5, 0.5, 0), is weak: its Kane energy 2|p|²/m is 0.07 eV, as a mean over polarisations (0.10 across c and 0.00 along c). The first transition at that point whose mean Kane energy is 1 eV or more lies 0.67 eV higher.", "Some polarisation reaches 1 per μm at 1.26 eV, and at 1.37 eV all of them do, a spread of 0.11 eV. By axis, it is first reached at 1.26 eV across c and 1.37 eV along c.", "Up to 8 eV, the mean ε₂, smoothed by 0.1 eV, has peaks of 11 at 2.0 eV, 3.3 at 3.4 eV, 2.7 at 4.8 eV and 1.4 at 5.5 eV.", "Light of 589 nm lies above the direct gap, so the index there is the real part of a complex one, which we haven't tested and which can change fast with the wavelength. The mean index doesn't rise from 656 nm to 486, where it is 3.83 and 1.45, so it has no Abbe number.", "Sunlight (AM1.5G) offers 61.1 mA/cm² above the band gap of 0.66 eV, of which a film 500 nm thick on a mirror, with no reflection at its front, absorbs 36.1 by direct transitions. With only the radiative loss of a perfect absorber with that gap, a film's efficiency would be 12.3%.", "The remaining notes are on the crystal's structure and ground state.", "The crystal's relaxation moved far from the starting structure."]}, "run_times": {"this_property": ["HSE06 single point with band energies, 2 runs (9 atoms, 3×3×3 k-mesh, bands at 5 k-points, spin-polarised): 12 to 27 s each on 16 vCPUs.", "PBEsol+U single point, 2 runs (9 atoms, 2×2×2 k-mesh, spin-polarised): 8 to 9 s each on 4 vCPUs (Intel Xeon).", "PBEsol+U search for the lowest filling of the orbitals (9 atoms, 2×2×2 k-mesh, spin-polarised, light settings): 8 s on 4 vCPUs (Intel Xeon).", "r²SCAN+U+rVV10 single point with independent-particle optics (9 atoms, 128 k-points, 103 bands, k·p interpolation between the k-points, spin-polarised): 83 s on 4 vCPUs (Intel Xeon).", "r²SCAN+U+rVV10 single point with independent-particle optics (9 atoms, 128 k-points, 1 k-point for the optics, 20 empty bands, spin-polarised): 72 s on 4 vCPUs (Intel Xeon).", "Together these used 22 vCPU-minutes."]}}